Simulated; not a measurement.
{"formula": "RhTi2Te4", "space_group": "C2/m", "property": "magnetic moments under pressure", "method": {"name": "r²SCAN, from cells of slightly less and more volume with the shape and atoms relaxed, at 0 K", "program": "dft", "known_error": "In our tests of r²SCAN on three strongly magnetic metals, the net moment's fall with pressure was within 12% of the measured one in two of them, but three times too small in YFe₂, and in 29 crystals whose d ln m/d ln V was 1 or more, another meta-GGA found no magnetic order in half, and typically differed by a factor of two in the rest."}, "notes": ["The values leave out spin–orbit coupling."], "caution": "The crystal's structure or ground state is in some doubt; see the notes after the results.", "values": {"log_moment_slope_with_log_volume": 3.7, "hydrostatic_bulk_modulus_GPa": 65.1}, "structure": {"cell": {"a": 14.064, "b": 3.887, "c": 6.796, "beta": 117.07}, "sites": [["Rh", "2a", 0, 0, 0], ["Ti", "4i", 0.2543, 0, 0.2862], ["Te", "4i", 0.1085, 0, 0.4469], ["Te", "4i", 0.3709, 0, 0.0306]], "relaxed_in": "r²SCAN", "starting_structure": "a calculated one from the Open Quantum Materials Database"}, "ground_state": {"method": "r²SCAN", "program": "dft", "energy_above_hull_meV_per_atom": 59, "magnetic_order": "antiferromagnetic"}, "notes_on_the_results": {"notes": ["With 2% less and more volume (steps of 0.02 in ln V), and the shape and atoms relaxed, in the same magnetic order, the pressure changes by +1.36 and −1.25 GPa, which is a bulk modulus of 65.1 GPa. Each 1% of volume changes a by 0.28%, b by 0.32% and c by 0.47%, and the angles too.", "The integral of the spin density's size, which is 0.30 μB per atom, changes by −8.28% when squeezed and by +6.54% when stretched, so d ln m/d ln V is 3.70.", "The remaining notes are on the crystal's structure and ground state.", "Only some starts reach its moments, and DFT often gives such a metal moments that the real one lacks, so this one's may not be real."]}, "run_times": {"this_property": ["r²SCAN relaxation in a fixed cell, 7 runs (14 atoms, 320 k-points, spin-polarised): from 85 s to 3.8 min (both of those: 4 steps) on 16 vCPUs, summing to 18 min."]}}